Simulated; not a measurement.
{"formula": "Ba2PmPaS6", "space_group": "P2_1/c", "property": "relaxed structure and formation energy", "method": {"name": "r²SCAN+rVV10", "program": "Our DFT code, and our DFT code for spin–orbit coupling", "known_error": "On compounds of Pa to Cm in our tests, with or without rVV10, it missed over 50 measured formation enthalpies by 0.07 to 0.08 eV per atom and 147 volumes by 2.2% on average. Its competing phases and elements may have used any of our builds. Put on one zero, their energies agreed within 0.13 meV per atom in nine of ten, but about one magnetic run in fifty ended in another state."}, "notes": ["A learned potential took the relaxation's first steps, and DFT finished it. No distortion of lower symmetry was looked for, except any that an order of spins or orbitals brings, so the crystal may be unstable against one.", "The values with spin–orbit coupling rest on a further run, with no atom moved. All the others leave it out. With Pa to Cm we haven't tested the coupling's effect on the formation energy against measurement, and it can differ much between functionals and between programs.", "The hull is built from a list of measured and predicted phases of these elements, in the same method. Most of those were relaxed by a learned potential and then loosely by DFT, which in a few left the potential's cell as it was.", "The density takes Pm's mass number as 145.", "A label such as S1 counts that element's sites, in the structure's order.", "The formation energy is relative to bcc Ba, double hcp Pm, tetragonal Pa and orthorhombic S₈.", "Our list of phases has no other structure of this formula, so none was compared.", "Few compounds of Pa have been made, so a missing competing phase is likelier than usual.", "Pm is calculated as trivalent, with its 4f electrons held in the core, so their moment and levels are left out. Its PAW file is pslibrary's, regenerated with an added f projector that was set by agreement with VASP.", "The gap in r²SCAN+rVV10 is usually too narrow, but the 4f levels that are left out, above all Pr's and Tb's, can really lie inside a wide gap, and make the real one narrower still.", "With spin–orbit coupling a gap in r²SCAN+rVV10 is usually too narrow, so it needn't be nearer the real one than the gap without."], "values": {"formation_energy_eV_per_atom": -2.294, "energy_above_hull_meV_per_atom": 0, "band_gap_eV": 2.29, "gap_is_direct": false, "least_direct_gap_eV": 2.31, "density_g_per_cm3": 4.95, "volume_Å3_per_atom": 28.3, "magnetic_order_without_4f_moments": "none", "formation_energy_with_spin_orbit_eV_per_atom": -2.301, "band_gap_with_spin_orbit_eV": 2.11, "least_direct_gap_with_spin_orbit_eV": 2.13, "dimensions_of_bonding": 3, "is_polar": false, "nearest_neighbours_Å": {"Pa–S": 2.62, "Pm–S": 2.77, "Ba–S": 3.14}, "neighbours": {"Ba": "8 S at 3.14 to 3.63 Å [1 more S at 4.21 Å]", "Pm": "6 S (2 at 2.77, 2 at 2.78 and 2 at 2.79 Å) [PmS₆ octahedron]", "Pa": "6 S (2 at 2.62, 2 at 2.63 and 2 at 2.65 Å) [PaS₆ octahedron]", "S1": "1 Pa at 2.62 Å, 1 Pm at 2.77 Å and 2 Ba at 3.14 and 3.19 Å", "S2": "1 Pa at 2.63 Å, 1 Pm at 2.79 Å and 3 Ba (1 at 3.17, 1 at 3.42 and 1 at 3.62 Å)", "S3": "1 Pa at 2.65 Å, 1 Pm at 2.78 Å and 3 Ba (1 at 3.18, 1 at 3.41 and 1 at 3.63 Å)"}, "lowest_mixture_of_other_formulas": [{"formula": "Ba5Pa3S12", "space_group": "P-62m", "share_of_atoms": 0.667, "formation_energy_eV_per_atom": -2.245, "structure_is_by_analogy": true}, {"formula": "BaPm2S4", "space_group": "Pnma", "share_of_atoms": 0.233, "formation_energy_eV_per_atom": -2.465, "structure_is_by_analogy": true}, {"formula": "PmS2", "space_group": "P2_1/c", "share_of_atoms": 0.1, "formation_energy_eV_per_atom": -2.071, "structure_is_from": "the Materials Project"}], "energy_above_that_mixture_meV_per_atom": -15}, "structure": {"cell": {"a": 7.213, "b": 7.546, "c": 12.658, "beta": 124.76}, "sites": [["Ba", "4e", 0.2686, 0.0665, 0.7497], ["Pm", "2a", 0, 0, 0], ["Pa", "2d", 0.5, 0, 0.5], ["S", "4e", 0.1628, 0.0248, 0.2571], ["S", "4e", 0.2523, 0.6927, 0.048], ["S", "4e", 0.3608, 0.2074, 0.0503]], "relaxed_in": "r²SCAN+rVV10", "before_relaxation": {"source": "a calculated one from the Alexandria database", "space_group": "P2_1/c", "cell": {"a": 7.285, "b": 7.599, "c": 12.755, "beta": 124.8}, "sites": [["Ba", "4e", 0.2686, 0.0646, 0.7496], ["Pm", "2a", 0, 0, 0], ["Pa", "2d", 0.5, 0, 0.5], ["S", "4e", 0.1645, 0.0256, 0.2574], ["S", "4e", 0.2566, 0.6959, 0.0479], ["S", "4e", 0.3572, 0.2108, 0.0505]]}}, "notes_on_the_results": {"notes": ["Through its 8 S, Ba shares faces with 1 Pm and 1 Pa, edges with 4 Ba, 2 Pm and 2 Pa, and corners with 6 Ba, 1 Pm and 1 Pa. Through its 6 S, Pm shares faces with 2 Ba, edges with 4 Ba, and corners with 2 Ba and 6 Pa. Through its 6 S, Pa shares faces with 2 Ba, edges with 4 Ba, and corners with 2 Ba and 6 Pm.", "Formation energies here have false steps from one lanthanide to the next. The energy above the hull mostly cancels these steps. These calculations overstate the lanthanides' contraction. In our r²SCAN tests against measured cells, insulators' volumes were typically 2% too large with Pr or Nd and 1 to 2% too small with Dy to Tm, against 0.5% too large with Y, La or Lu.", "Promethium and protactinium have no stable isotopes, so this crystal is radioactive.", "No moments survive from a start with parallel spins.", "The band gap is indirect, from a point near k = (0, 0.32, 0.11) to the zone-boundary point k = (0.5, 0, −1). The least direct gap lies at the zone-boundary point k = (0.5, 0, −1). Here k is in the reciprocal axes of the conventional cell.", "The earlier builds can't add it with PAW files that hold 4f electrons in the core. The two runs' gaps are 2.12 eV with the coupling and 2.30 eV without it, and the gap that is given adds that change to the ground state's own."]}, "run_times": {"relaxation_and_ground_state": ["The learned potential PET-OMat, first guess at the structure, which DFT may not use (20 atoms): 10 s on 4 vCPUs (Intel Xeon).", "Our DFT code, r²SCAN+rVV10 single point, 2 runs (20 atoms): 7 s (72 k-points) and 14 s (24 k-points, spin-polarised) on 16 vCPUs.", "Our DFT code, r²SCAN+rVV10 relaxation (20 atoms, 24 k-points, 5 steps): 17 s on 16 vCPUs (Intel Xeon).", "Our DFT code, r²SCAN+rVV10 single point with band energies, 3 runs (20 atoms, 24 k-points): from 9 s (bands at 54 k-points) to 38 s (bands at 41 k-points) on 16 vCPUs, summing to 57 s.", "Our DFT code, r²SCAN+rVV10 single point with band energies (20 atoms, 12 k-points, bands at 15 k-points): 35 s on 4 vCPUs (Intel Xeon).", "Our DFT code, r²SCAN+rVV10+SOC single point with band energies (20 atoms, 12 k-points, bands at 15 k-points, with a search for the band edges over many further k-points): 2.5 min on 4 vCPUs (Intel Xeon).", "Together these used 38 vCPU-minutes."]}}